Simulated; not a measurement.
{"stack": "In₀.₅Al₀.₅As on In₀.₅Ga₀.₅As(001)", "model": "The clean cell has 192 atoms and is 11.8 × 11.8 Å in the plane. It repeats 19 Å of In₀.₅Ga₀.₅As and 16 Å of In₀.₅Al₀.₅As, with no vacuum. The cell is a coherent (001) superlattice of 19 Å of In₀.₅Ga₀.₅As and 16 Å of In₀.₅Al₀.₅As, with InP's r²SCAN lattice constant in the plane (a = 5.907 Å). The In₀.₅Ga₀.₅As is stretched by 0.3%. The In₀.₅Al₀.₅As is stretched by 0.3%. An alloy is ordered, so that each site's four neighbours have their sublattice's mean composition, and its band edges differ somewhat from a random one's. It was built from the ideal lattices, and r²SCAN relaxed its atoms and its period.", "method": "Plane-wave PAW DFT, with waves that fade out about a cutoff of 510 eV and end at 561, the one k-point (¼, ¼, ¼) and 0.01 eV of Gaussian smearing. The meta-GGA r²SCAN and the screened hybrid HSE06 each relaxed all the atoms, at a fixed lattice. A layer's band edges are calculated apart, in the same functional on a k-mesh, and lined up by the potential at its inner atoms. They are the bulk material's, and lack a thin layer's confinement, though a monolayer's are those of the lone sheet. A crystal's have r²SCAN's shift from spin–orbit coupling, which nothing else has, and a glass's lie in the tails of its bands. The edges of In₀.₅Ga₀.₅As are its own crystal's, with the stack's lattice, over the whole zone and with r²SCAN's shift from spin–orbit coupling. The edges of In₀.₅Al₀.₅As are its own crystal's, with the stack's lattice, over the whole zone and with r²SCAN's shift from spin–orbit coupling.", "known_errors": "Against 7 measured valence offsets of heterojunctions, HSE06 was 0.12 eV off on average (23% of their size). That missed our marks, but beat predicting no change between like cases. This stack's HSE06 barrier for holes from In₀.₅Ga₀.₅As into In₀.₅Al₀.₅As, as a mean over its interfaces, is 0.00 eV (1%) over the median of 2 laboratories' measurements. G₀W₀'s edges aren't shown to be better than the hybrids'. It has no vertex terms or vibrations, its gap of Si is 1.41 eV, or 26% over the 1.12 measured at room temperature, and a start from r²SCAN made seven crystals' gaps 6 to 15% narrower.", "band_offsets": [{"at": "interface 1, the (001) interface of In₀.₅Ga₀.₅As under In₀.₅Al₀.₅As", "from": "In₀.₅Ga₀.₅As", "into": "In₀.₅Al₀.₅As", "barrier for holes, eV": {"HSE06": 0.22, "HISS": 0.24, "TASK": 0.26, "r²SCAN": 0.22}, "barrier for electrons, eV": {"HSE06": 0.6, "HISS": 0.63, "TASK": 0.8, "r²SCAN": 0.66}}, {"at": "interface 2, the (001) interface of In₀.₅Al₀.₅As under In₀.₅Ga₀.₅As", "from": "In₀.₅Ga₀.₅As", "into": "In₀.₅Al₀.₅As", "barrier for holes, eV": {"HSE06": 0.22, "HISS": 0.24, "TASK": 0.26, "r²SCAN": 0.22}, "barrier for electrons, eV": {"HSE06": 0.6, "HISS": 0.63, "TASK": 0.8, "r²SCAN": 0.66}}], "layers": [{"material": "In₀.₅Ga₀.₅As", "heights_angstrom": [0.0, 19.0], "bulk_gap_eV": {"HSE06": 0.51, "HISS": 0.83, "TASK": 0.82, "r²SCAN": 0.19}, "the edges' shifts by G₀W₀ from HSE06, in the bulk crystal, eV": {"valence": -0.54, "conduction": -0.38}, "HSE06's slope of an electron's energy along z, eV/nm, by a fit that is drawn towards zero where the sites scatter": 0.0}, {"material": "In₀.₅Al₀.₅As", "heights_angstrom": [19.0, 35.1], "bulk_gap_eV": {"HSE06": 1.33, "HISS": 1.71, "TASK": 1.88, "r²SCAN": 1.07}, "the edges' shifts by G₀W₀ from HSE06, in the bulk crystal, eV": {"valence": -0.59, "conduction": -0.33}, "HSE06's slope of an electron's energy along z, eV/nm, by a fit that is drawn towards zero where the sites scatter": 0.0}], "this_cell's_own_gap_at_its_k_point_eV": {"HSE06": 1.96, "HISS": 2.24, "TASK": 2.17, "r²SCAN": 1.58}, "structure_in_HSE06": {"lattice_angstrom": [[11.814, 0.0, 0.0], [0.0, 11.814, 0.0], [0.0, 0.0, 35.178]], "symbols": ["As", "As", "As", "As", "As", "As", "As", "As", "In", "In", "In", "In", "Ga", "Ga", "Ga", "Ga", "As", "As", "As", "As", "As", "As", "As", "As", "In", "In", "In", "In", "Ga", "Ga", "Ga", "Ga", "As", "As", "As", "As", "As", "As", "As", "As", "In", "In", "In", "In", "Ga", "Ga", "Ga", "Ga", "As", "As", "As", "As", "As", "As", "As", "As", "In", "In", "In", "In", "Ga", "Ga", "Ga", "Ga", "As", "As", "As", "As", "As", "As", "As", "As", "In", "In", "In", "In", "Ga", "Ga", "Ga", "Ga", "As", "As", "As", "As", "As", "As", "As", "As", "In", "In", "In", "In", "Ga", "Ga", "Ga", "Ga", "As", "As", "As", "As", "As", "As", "As", "As", "In", "In", "In", "In", "Al", "Al", "Al", "Al", "As", "As", "As", "As", "As", "As", "As", "As", "In", "In", "In", "In", "Al", "Al", "Al", "Al", "As", "As", "As", "As", "As", "As", "As", "As", "In", "In", "In", "In", "Al", "Al", "Al", "Al", "As", "As", "As", "As", "As", "As", "As", "As", "In", "In", "In", "In", "Al", "Al", "Al", "Al", "As", "As", "As", "As", "As", "As", "As", "As", "In", "In", "In", "In", "Al", "Al", "Al", "Al", "As", "As", "As", "As", "As", "As", "As", "As", "In", "In", "In", "In", "Al", "Al", "Al", "Al"], "positions_angstrom": [[1.6, 4.44, 0.69], [1.6, 10.35, 0.69], [7.5, 4.44, 0.69], [7.5, 10.35, 0.69], [4.31, 1.47, 0.69], [4.31, 7.37, 0.69], [10.22, 1.47, 0.69], [10.22, 7.37, 0.69], [0.0, 0.0, 2.17], [0.0, 5.91, 2.17], [5.91, 0.0, 2.17], [5.91, 5.91, 2.17], [2.95, 2.95, 2.16], [2.95, 8.86, 2.15], [8.86, 2.95, 2.15], [8.86, 8.86, 2.15], [1.59, 1.48, 3.63], [1.59, 7.39, 3.63], [7.5, 1.48, 3.63], [7.5, 7.39, 3.63], [4.32, 4.42, 3.63], [4.32, 10.33, 3.63], [10.22, 4.42, 3.63], [10.22, 10.33, 3.63], [0.0, 2.95, 5.1], [0.0, 8.86, 5.1], [5.91, 2.95, 5.1], [5.91, 8.86, 5.1], [2.95, 0.0, 5.09], [2.95, 5.91, 5.09], [8.86, 0.0, 5.09], [8.86, 5.91, 5.09], [1.59, 4.44, 6.56], [1.59, 10.34, 6.56], [7.5, 4.44, 6.56], [7.5, 10.34, 6.56], [4.32, 1.47, 6.56], [4.32, 7.38, 6.56], [10.22, 1.47, 6.56], [10.22, 7.38, 6.56], [0.0, 0.0, 8.04], [0.0, 5.91, 8.04], [5.91, 0.0, 8.04], [5.91, 5.91, 8.04], [2.95, 2.95, 8.02], [2.95, 8.86, 8.02], [8.86, 2.95, 8.02], [8.86, 8.86, 8.02], [1.59, 1.48, 9.5], [1.59, 7.39, 9.49], [7.5, 1.48, 9.49], [7.5, 7.39, 9.5], [4.32, 4.42, 9.49], [4.32, 10.33, 9.5], [10.22, 4.42, 9.5], [10.22, 10.33, 9.5], [0.0, 2.95, 10.97], [0.0, 8.86, 10.97], [5.91, 2.95, 10.97], [5.91, 8.86, 10.97], [2.95, 0.0, 10.95], [2.95, 5.91, 10.95], [8.86, 0.0, 10.95], [8.86, 5.91, 10.95], [1.59, 4.44, 12.43], [1.59, 10.35, 12.43], [7.5, 4.44, 12.43], [7.5, 10.34, 12.43], [4.32, 1.47, 12.43], [4.32, 7.38, 12.43], [10.22, 1.47, 12.43], [10.22, 7.38, 12.43], [0.0, 0.0, 13.91], [0.0, 5.91, 13.91], [5.91, 0.0, 13.91], [5.91, 5.91, 13.91], [2.95, 2.95, 13.89], [2.95, 8.86, 13.89], [8.86, 2.95, 13.89], [8.86, 8.86, 13.89], [1.59, 1.49, 15.36], [1.59, 7.39, 15.36], [7.5, 1.49, 15.36], [7.5, 7.39, 15.36], [4.32, 4.42, 15.36], [4.32, 10.33, 15.36], [10.22, 4.42, 15.36], [10.22, 10.33, 15.36], [0.0, 2.95, 16.84], [0.0, 8.86, 16.84], [5.91, 2.95, 16.84], [5.91, 8.86, 16.84], [2.95, 0.0, 16.82], [2.95, 5.91, 16.82], [8.86, 0.0, 16.82], [8.86, 5.91, 16.82], [1.59, 4.44, 18.3], [1.59, 10.35, 18.3], [7.5, 4.44, 18.3], [7.5, 10.35, 18.3], [4.31, 1.47, 18.3], [4.31, 7.37, 18.3], [10.22, 1.47, 18.3], [10.22, 7.38, 18.3], [0.0, 0.0, 19.78], [0.0, 5.91, 19.78], [5.91, 0.0, 19.78], [5.91, 5.91, 19.78], [2.95, 2.95, 19.75], [2.95, 8.86, 19.75], [8.86, 2.95, 19.75], [8.86, 8.86, 19.75], [1.6, 1.49, 21.23], [1.6, 7.4, 21.23], [7.51, 1.49, 21.23], [7.51, 7.4, 21.23], [4.31, 4.42, 21.23], [4.31, 10.33, 21.23], [10.21, 4.42, 21.23], [10.21, 10.33, 21.23], [0.0, 2.95, 22.7], [0.0, 8.86, 22.7], [5.91, 2.95, 22.7], [5.91, 8.86, 22.7], [2.95, 0.0, 22.68], [2.95, 5.91, 22.68], [8.86, 0.0, 22.68], [8.86, 5.91, 22.68], [1.6, 4.44, 24.16], [1.6, 10.35, 24.16], [7.51, 4.44, 24.16], [7.51, 10.35, 24.16], [4.31, 1.47, 24.16], [4.31, 7.37, 24.16], [10.21, 1.47, 24.16], [10.21, 7.37, 24.16], [0.0, 0.0, 25.63], [0.0, 5.91, 25.63], [5.91, 0.0, 25.63], [5.91, 5.91, 25.63], [2.95, 2.95, 25.61], [2.95, 8.86, 25.61], [8.86, 2.95, 25.61], [8.86, 8.86, 25.61], [1.6, 1.49, 27.08], [1.6, 7.4, 27.08], [7.51, 1.49, 27.08], [7.51, 7.4, 27.08], [4.31, 4.42, 27.08], [4.31, 10.33, 27.08], [10.21, 4.42, 27.08], [10.21, 10.33, 27.08], [0.0, 2.95, 28.56], [0.0, 8.86, 28.56], [5.91, 2.95, 28.56], [5.91, 8.86, 28.56], [2.95, 0.0, 28.54], [2.95, 5.91, 28.54], [8.86, 0.0, 28.54], [8.86, 5.91, 28.54], [1.6, 4.44, 30.01], [1.6, 10.35, 30.01], [7.51, 4.44, 30.01], [7.51, 10.35, 30.01], [4.31, 1.47, 30.01], [4.31, 7.37, 30.01], [10.21, 1.47, 30.01], [10.21, 7.37, 30.01], [0.0, 0.0, 31.49], [0.0, 5.91, 31.49], [5.91, 0.0, 31.49], [5.91, 5.91, 31.49], [2.95, 2.95, 31.47], [2.95, 8.86, 31.47], [8.86, 2.95, 31.47], [8.86, 8.86, 31.47], [1.6, 1.49, 32.94], [1.6, 7.39, 32.94], [7.51, 1.49, 32.94], [7.51, 7.39, 32.94], [4.31, 4.42, 32.94], [4.31, 10.33, 32.94], [10.21, 4.42, 32.94], [10.21, 10.33, 32.94], [0.0, 2.95, 34.42], [0.0, 8.86, 34.42], [5.91, 2.95, 34.42], [5.91, 8.86, 34.42], [2.95, 0.0, 34.4], [2.95, 5.91, 34.4], [8.86, 0.0, 34.4], [8.86, 5.91, 34.4]]}, "run_times": ["r²SCAN relaxation (192 atoms): 98 s on 16 vCPUs (AMD EPYC).", "r²SCAN single point with a search for lower states in the DFT code (192 atoms): 137 s on 32 vCPUs (AMD EPYC).", "HSE06 relaxation (192 atoms): 211 s on 32 vCPUs (AMD EPYC).", "HSE06 single point with a search for lower states in the DFT code (192 atoms): 59 s on one H200.", "HISS single point with a search for lower states in the DFT code (192 atoms): 80 s on one H100.", "TASK single point with a search for lower states in the DFT code (192 atoms): 144 s on 32 vCPUs (AMD EPYC)."]}